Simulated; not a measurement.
{"material": "TiN(001) on Ta₂Si(101) (CuAl₂ structure)", "family": "metal films on silicides and a germanide", "design": {"metal": "TiN(001)", "substrate": "Ta2Si(101)"}, "interface": "TiN(001) on Ta₂Si(101) (CuAl₂ structure)", "metal_structure": "rock salt", "model": "A clean film on a clean face, at 0 K. It is strained to a common cell with at least six of its atoms to a layer, and never to a smaller one or a multiple of that, even where the two lattices match, so it usually meets the face at many different sites. The work of adhesion is the work to part them, or twice the metal's surface energy if that is less. The contact angle follows from it by the Young–Dupré equation.", "method": "r²SCAN+rVV10 with PAW at 450 eV, in the DFT code. The learned potential PET-MAD searched for the face's reconstruction and the film's placing, and DFT relaxed the lowest that it found, with the ceramic's lower half held and the film's outer layers rigid. There is no dipole correction. Each material's crystal and surface energy, and an insulator's band edges, were calculated once beforehand, and aren't among this design's timed runs.", "check_against_measurements": {"summary": "No measurement of wetting was found for these crystals, so the values are unchecked. On insulating oxides and halides, the same method's changes were 0.73 J/m² off, against 0.84 for predicting none.", "properties": {}}, "warnings": ["The film is perfectly ordered, and none of its elements is let gather at a face. Its contact angle is only formal."], "work_of_adhesion_J_per_m2": 3.02, "work_to_part_J_per_m2": 3.02, "work_to_part_before_sides_relax_J_per_m2": 3.99, "work_to_part_by_PET_MAD_J_per_m2": 2.28, "given_back_as_sides_relax_J_per_m2": {"film": 0.44, "ceramic": 0.53}, "contact_angle_degrees": 46, "metal_surface_energy_J_per_m2": 1.78, "ceramic_surface_energy_mean_of_both_faces_J_per_m2": 3.06, "first_layer_above_highest_ceramic_atom_angstrom": 2.0, "first_layer_to_nearest_ceramic_atom": {"N–Ta": {"least_angstrom": 2.07, "mean_angstrom": 2.52, "film_atoms": 8, "film_atoms_near_the_least": 5, "near_means_within_angstrom": 0.35}, "N–Si": {"least_angstrom": 2.56, "mean_angstrom": 3.1, "film_atoms": 8, "film_atoms_near_the_least": 2, "near_means_within_angstrom": 0.35}, "Ti–Ta": {"least_angstrom": 2.69, "mean_angstrom": 2.86, "film_atoms": 8, "film_atoms_near_the_least": 8, "near_means_within_angstrom": 0.35}, "Ti–Si": {"least_angstrom": 2.52, "mean_angstrom": 3.06, "film_atoms": 8, "film_atoms_near_the_least": 3, "near_means_within_angstrom": 0.35}}, "in_the_top_angstrom_of_a_cell_of_the_bare_face": "1 Si and 2 Ta", "area_angstrom2": 73.4, "film_principal_strains": [0.0298, -0.0016], "angle_as_laid_between_film_shortest_in_plane_bond_and_face_shortest_repeat_degrees": 8.2, "k_mesh": [4, 2, 1], "crystals": ["Ta₂Si is indexed in I4/mcm, with a = 6.153 Å, c = 5.041 Å, as DFT relaxed it. It started from the Materials Project's entry mp-2783, which PET-MAD relaxed first."], "structure_relaxed_by_PET_MAD": {"cell_angstrom": [[3.765, 4.867, 0.0], [-7.555, 9.734, 0.0], [0.0, 0.0, 29.571]], "elements": ["Ta", "Ta", "Ta", "Si", "Si", "Si", "Ta", "Ta", "Ta", "Ta", "Ta", "Ta", "Si", "Si", "Si", "Ta", "Ta", "Ta", "Ta", "Ta", "Ta", "Si", "Si", "Si", "Ta", "Ta", "Ta", "Ta", "Ta", "Ta", "Si", "Si", "Si", "Ta", "Ta", "Ta", "Ta", "Ta", "Ta", "Si", "Si", "Si", "Ta", "Ta", "Ta", "Ta", "Ta", "Ta", "Si", "Si", "Si", "Ta", "Ta", "Ta", "Ti", "Ti", "Ti", "Ti", "Ti", "Ti", "Ti", "Ti", "N", "N", "N", "N", "N", "N", "N", "N", "Ti", "Ti", "Ti", "Ti", "Ti", "Ti", "Ti", "Ti", "N", "N", "N", "N", "N", "N", "N", "N", "Ti", "Ti", "Ti", "Ti", "Ti", "Ti", "Ti", "Ti", "N", "N", "N", "N", "N", "N", "N", "N", "Ti", "Ti", "Ti", "Ti", "Ti", "Ti", "Ti", "Ti", "N", "N", "N", "N", "N", "N", "N", "N"], "positions_angstrom": [[-0.745, 3.185, 5.583], [-2.009, 8.052, 5.583], [-3.272, 12.919, 5.583], [1.822, 2.457, 5.5], [0.559, 7.324, 5.5], [-4.469, 7.324, 5.5], [-4.404, 9.945, 6.112], [1.888, 5.078, 6.112], [-3.141, 5.078, 6.112], [0.558, 0.839, 7.254], [-0.705, 5.706, 7.254], [-1.968, 10.573, 7.254], [0.638, 3.444, 7.668], [-0.626, 8.31, 7.668], [-5.654, 8.31, 7.668], [-4.429, 12.487, 7.96], [-1.903, 2.754, 7.96], [-3.166, 7.62, 7.96], [-4.438, 9.974, 9.278], [1.854, 5.107, 9.278], [-3.175, 5.107, 9.278], [-0.665, 4.405, 9.57], [-1.928, 9.272, 9.57], [-6.957, 9.272, 9.57], [0.628, 2.134, 9.935], [-0.636, 7.001, 9.935], [-1.899, 11.867, 9.935], [-4.482, 12.475, 11.189], [-1.954, 2.749, 11.182], [-3.221, 7.611, 11.191], [-3.16, 10.226, 11.558], [3.123, 5.338, 11.549], [-1.91, 5.346, 11.559], [0.601, 4.642, 11.873], [-0.66, 9.515, 11.892], [-5.684, 9.495, 11.888], [0.625, 2.151, 13.061], [-0.645, 7.021, 13.096], [-1.901, 11.898, 13.164], [-4.422, 11.141, 13.486], [1.847, 6.294, 13.465], [-3.188, 6.291, 13.499], [-4.279, 13.825, 13.891], [-1.774, 4.089, 13.892], [-3.064, 8.917, 13.837], [0.736, 4.648, 15.387], [-0.77, 9.63, 15.254], [-5.726, 9.602, 15.413], [-5.656, 12.154, 15.243], [0.641, 7.355, 15.324], [-4.292, 7.404, 15.49], [-3.13, 11.484, 15.731], [-0.646, 1.853, 15.653], [-1.74, 6.452, 15.672], [-1.55, 8.301, 17.863], [0.277, 10.731, 17.823], [-1.917, 12.602, 17.858], [-4.359, 14.237, 17.532], [-6.775, 16.208, 17.726], [-3.909, 9.971, 17.883], [-2.434, 16.785, 17.7], [-4.972, 18.642, 17.684], [0.123, 12.841, 17.868], [-1.833, 10.347, 17.393], [-4.028, 12.17, 17.732], [-6.533, 14.099, 17.629], [-1.382, 6.182, 17.754], [-2.206, 14.621, 17.663], [-4.599, 16.482, 17.72], [0.539, 8.621, 17.835], [-1.311, 6.123, 19.839], [0.583, 8.578, 19.891], [-1.787, 10.403, 19.904], [-4.135, 12.239, 19.833], [-6.496, 14.058, 19.77], [0.098, 12.829, 19.923], [-2.29, 14.662, 19.843], [-4.606, 16.476, 19.792], [-1.538, 8.268, 19.887], [0.333, 10.702, 19.88], [-2.023, 12.53, 19.896], [-4.384, 14.348, 19.761], [-6.737, 16.176, 19.829], [-3.91, 10.102, 19.888], [-2.488, 16.794, 19.804], [-4.849, 18.609, 19.801], [-1.542, 8.271, 21.958], [0.34, 10.704, 21.958], [-2.019, 12.529, 21.958], [-4.378, 14.354, 21.958], [-6.738, 16.179, 21.958], [-3.902, 10.096, 21.958], [-2.496, 16.788, 21.958], [-4.855, 18.613, 21.958], [0.102, 12.834, 21.958], [-1.781, 10.4, 21.958], [-4.14, 12.225, 21.958], [-6.499, 14.05, 21.958], [-1.304, 6.142, 21.958], [-2.258, 14.658, 21.958], [-4.617, 16.484, 21.958], [0.579, 8.575, 21.958], [-1.304, 6.142, 24.071], [0.579, 8.575, 24.071], [-1.781, 10.4, 24.071], [-4.14, 12.225, 24.071], [-6.499, 14.05, 24.071], [0.102, 12.834, 24.071], [-2.258, 14.659, 24.071], [-4.617, 16.484, 24.071], [-1.542, 8.271, 24.071], [0.34, 10.704, 24.071], [-2.019, 12.529, 24.071], [-4.378, 14.354, 24.071], [-6.738, 16.179, 24.071], [-3.902, 10.096, 24.071], [-2.496, 16.788, 24.071], [-4.855, 18.613, 24.071]]}, "structure_relaxed_by_DFT": {"cell_angstrom": [[3.765, 4.867, 0.0], [-7.555, 9.734, 0.0], [0.0, 0.0, 29.571]], "elements": ["Ta", "Ta", "Ta", "Si", "Si", "Si", "Ta", "Ta", "Ta", "Ta", "Ta", "Ta", "Si", "Si", "Si", "Ta", "Ta", "Ta", "Ta", "Ta", "Ta", "Si", "Si", "Si", "Ta", "Ta", "Ta", "Ta", "Ta", "Ta", "Si", "Si", "Si", "Ta", "Ta", "Ta", "Ta", "Ta", "Ta", "Si", "Si", "Si", "Ta", "Ta", "Ta", "Ta", "Ta", "Ta", "Si", "Si", "Si", "Ta", "Ta", "Ta", "Ti", "Ti", "Ti", "Ti", "Ti", "Ti", "Ti", "Ti", "N", "N", "N", "N", "N", "N", "N", "N", "Ti", "Ti", "Ti", "Ti", "Ti", "Ti", "Ti", "Ti", "N", "N", "N", "N", "N", "N", "N", "N", "Ti", "Ti", "Ti", "Ti", "Ti", "Ti", "Ti", "Ti", "N", "N", "N", "N", "N", "N", "N", "N", "Ti", "Ti", "Ti", "Ti", "Ti", "Ti", "Ti", "Ti", "N", "N", "N", "N", "N", "N", "N", "N"], "positions_angstrom": [[-0.745, 3.185, 5.583], [-2.009, 8.052, 5.583], [-3.272, 12.919, 5.583], [1.822, 2.457, 5.5], [0.559, 7.324, 5.5], [-4.469, 7.324, 5.5], [-4.404, 9.945, 6.112], [1.888, 5.078, 6.112], [-3.141, 5.078, 6.112], [0.558, 0.839, 7.254], [-0.705, 5.706, 7.254], [-1.968, 10.573, 7.254], [0.638, 3.444, 7.668], [-0.626, 8.31, 7.668], [-5.654, 8.31, 7.668], [-4.429, 12.487, 7.96], [-1.903, 2.754, 7.96], [-3.166, 7.62, 7.96], [-4.438, 9.974, 9.278], [1.854, 5.107, 9.278], [-3.175, 5.107, 9.278], [-0.665, 4.405, 9.57], [-1.928, 9.272, 9.57], [-6.957, 9.272, 9.57], [0.628, 2.134, 9.935], [-0.636, 7.001, 9.935], [-1.899, 11.867, 9.935], [-4.452, 12.488, 11.205], [-1.928, 2.75, 11.207], [-3.197, 7.626, 11.209], [-3.168, 10.232, 11.57], [3.118, 5.34, 11.554], [-1.906, 5.346, 11.548], [0.605, 4.669, 11.863], [-0.65, 9.552, 11.883], [-5.696, 9.512, 11.882], [0.575, 2.148, 13.08], [-0.641, 7.007, 13.081], [-1.921, 11.874, 13.203], [-4.465, 11.169, 13.5], [1.826, 6.304, 13.496], [-3.158, 6.35, 13.478], [-4.312, 13.856, 13.905], [-1.798, 4.116, 13.882], [-3.155, 8.943, 13.864], [0.711, 4.675, 15.431], [-0.711, 9.594, 14.977], [-5.75, 9.611, 15.466], [-5.688, 12.182, 15.273], [0.614, 7.383, 15.363], [-4.337, 7.354, 15.523], [-3.187, 11.505, 15.768], [-0.652, 1.849, 15.686], [-1.76, 6.478, 15.679], [-1.574, 8.355, 17.837], [0.22, 10.708, 17.825], [-1.95, 12.596, 17.898], [-4.386, 14.257, 17.571], [-6.799, 16.252, 17.756], [-3.918, 9.997, 17.895], [-2.442, 16.77, 17.718], [-4.972, 18.663, 17.687], [0.105, 12.859, 17.911], [-1.877, 10.417, 17.676], [-4.063, 12.191, 17.757], [-6.566, 14.124, 17.651], [-1.412, 6.202, 17.766], [-2.235, 14.629, 17.701], [-4.601, 16.485, 17.749], [0.535, 8.634, 17.873], [-1.337, 6.146, 19.816], [0.564, 8.576, 19.893], [-1.812, 10.42, 19.882], [-4.167, 12.247, 19.835], [-6.515, 14.076, 19.758], [0.091, 12.827, 19.934], [-2.309, 14.673, 19.854], [-4.623, 16.49, 19.779], [-1.561, 8.283, 19.881], [0.315, 10.71, 19.884], [-2.048, 12.543, 19.918], [-4.404, 14.36, 19.782], [-6.759, 16.185, 19.848], [-3.936, 10.109, 19.904], [-2.516, 16.806, 19.827], [-4.87, 18.628, 19.811], [-1.563, 8.281, 21.973], [0.319, 10.714, 21.973], [-2.04, 12.54, 21.973], [-4.399, 14.365, 21.973], [-6.759, 16.19, 21.973], [-3.922, 10.106, 21.973], [-2.517, 16.798, 21.973], [-4.876, 18.623, 21.973], [0.081, 12.844, 21.974], [-1.802, 10.41, 21.974], [-4.161, 12.235, 21.974], [-6.52, 14.06, 21.974], [-1.325, 6.152, 21.974], [-2.278, 14.669, 21.974], [-4.638, 16.494, 21.974], [0.558, 8.585, 21.974], [-1.325, 6.152, 24.086], [0.558, 8.585, 24.086], [-1.802, 10.41, 24.086], [-4.161, 12.235, 24.086], [-6.52, 14.06, 24.086], [0.081, 12.844, 24.086], [-2.278, 14.669, 24.086], [-4.638, 16.494, 24.086], [-1.563, 8.281, 24.086], [0.319, 10.714, 24.086], [-2.04, 12.54, 24.086], [-4.399, 14.365, 24.086], [-6.759, 16.19, 24.086], [-3.922, 10.106, 24.086], [-2.517, 16.798, 24.086], [-4.876, 18.623, 24.086]]}, "run_times": ["search of a film's placings with PET-MAD (118 atoms): 60 s on 16 vCPUs (AMD EPYC).", "r²SCAN+rVV10 relaxation of a slab, 5 runs (54 to 118 atoms): 39 to 513 s each on 16 vCPUs (AMD EPYC, Intel Xeon)."]}